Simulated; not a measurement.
{"formula": "Sc2MgO", "space_group": "R-3m", "property": "electric field gradients and quadrupole couplings", "method": {"name": "r²SCAN", "program": "dft", "known_error": "In our tests on 74 crystals, 83 quadrupole couplings of various elements lay typically 10% from the measured ones, and within 25% four times in five, though small ones can be far off."}, "notes": ["The gradients are for atoms at rest. Vzz is the tensor's principal value of largest size. A coupling is the size of eQVzz/h, for the isotope's tabulated quadrupole moment Q (Stone, IAEA, INDC(NDS)-0833, 2021)."], "caution": "Some of these results are doubtful; see the notes after them.", "values": {"sites": {"Sc": {"Vzz_1e21_V_per_m2": 2.04, "asymmetry": 0.0, "Vzz_axis": "along c", "isotope": "45Sc", "quadrupole_coupling_size_MHz": 10.9, "highest_NQR_line_MHz": 2.33}, "Mg": {"Vzz_1e21_V_per_m2": -2.02, "asymmetry": 0.0, "isotope": "25Mg", "quadrupole_coupling_size_MHz": 9.72, "highest_NQR_line_MHz": 2.92}, "O": {"Vzz_1e21_V_per_m2": -1.28, "asymmetry": 0.0, "isotope": "17O", "quadrupole_coupling_size_MHz": 0.793, "highest_NQR_line_MHz": 0.238}}}, "structure": {"cell": {"a": 3.229, "c": 22.915}, "sites": [["Sc", "6c", 0, 0, 0.2194], ["Mg", "3a", 0, 0, 0], ["O", "3b", 0, 0, 0.5]], "relaxed_in": "r²SCAN", "starting_structure": "a calculated one from the Alexandria database"}, "ground_state": {"method": "r²SCAN", "program": "dft", "energy_above_hull_meV_per_atom": 60, "magnetic_order": "none"}, "notes_on_the_results": {"notes": ["At Mg and O, a coarser mesh of k-points may change the gradient by up to a quarter, or by 0.04 × 10²¹ V/m² where it is small."]}, "run_times": {"this_property": ["r²SCAN single point with electric field gradients (4 atoms, 17,150 k-points): 12 s on 16 vCPUs (AMD EPYC).", "r²SCAN single point with electric field gradients (4 atoms, 6,272 k-points): 20 s on 4 vCPUs (AMD EPYC).", "Together these used 4.5 vCPU-minutes."]}}